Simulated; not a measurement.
{"formula": "C12H12CdN12", "space_group": "P-1", "property": "relaxed structure and formation energy", "method": {"name": "r²SCAN+rVV10", "program": "dft", "known_error": "On molecular and organic crystals with hydrogen in our tests, none with a Hubbard U, it put 14 formation energies 0.1 eV per atom below their measured enthalpies, and made volumes 5% too small, on average. Its competing phases and elements may have used one too. Put on one zero, their energies agreed within 0.13 meV per atom in nine of ten, but about one magnetic run in fifty ended in another state."}, "notes": ["The hull is built from a list of measured and predicted phases of these elements, in the same method. Most of those were relaxed by a learned potential and then loosely by DFT, which in a few left the potential's cell as it was.", "The formation energy leaves out zero-point energy, which matters with so much hydrogen.", "An organic compound can lie far above the hull and still keep, since its bonds change only over high barriers.", "The groups are judged by their atoms' distances, and leave out bonds to metals.", "A label such as C1 counts that element's sites, in the structure's order.", "The formation energy is relative to hcp Cd, graphite, N₂ molecules and H₂ molecules.", "Our list of phases has no other structure of this formula, so none was compared.", "The gap in r²SCAN+rVV10 is typically 20 to 30% too narrow, by our tests."], "values": {"formation_energy_eV_per_atom": 0.044, "energy_above_hull_meV_per_atom": 231, "cohesive_energy_eV_per_atom": 4.81, "band_gap_eV": 4.67, "gap_is_direct": false, "least_direct_gap_eV": 4.71, "density_g_per_cm3": 1.8, "volume_Å3_per_atom": 10.91, "magnetic_order": "none", "covalent_groups_of_non_metals_per_formula_unit": {"C8H12N6": 1, "C2N3": 2}, "dimensions_of_bonding": 2, "is_polar": false, "nearest_neighbours_Å": {"C–H": 1.08, "C–N": 1.17, "Cd–N": 2.3}, "neighbours": {"Cd": "6 N (2 at 2.30, 2 at 2.33 and 2 at 2.39 Å) [CdN₆ octahedron]", "C1 and C3": "1 H at 1.08 Å and 2 N at 1.32 to 1.36 Å (N–C–N 109 to 114°)", "C2 and C4": "2 N at 1.17 to 1.29 Å (173° apart)", "C5": "2 H at 1.09 and 1.10 Å (107° apart) and 2 C at 1.52 and 1.53 Å (C–C–C 110°)", "C6": "2 H at 1.09 Å (109° apart), 1 N at 1.46 Å and 1 C at 1.52 Å (N–C–C 114°)", "N1": "2 C at 1.33 and 1.36 Å (104° apart) and 1 Cd at 2.30 Å", "N2 and N4": "1 C at 1.17 Å and 1 Cd at 2.33 to 2.39 Å (C–N–Cd 121 to 172°)", "N3": "1 C at 1.32 Å and 1 N at 1.36 Å (C–N–N 103°)", "N5": "2 C at 1.33 and 1.46 Å and 1 N at 1.36 Å", "N6": "2 C at 1.29 Å (125° apart)", "H1, H2, H3, H4, H5 and H6": "1 C at 1.08 to 1.10 Å"}, "lowest_mixture_of_other_formulas": [{"formula": "C3H6N6", "space_group": "P2_1/c", "share_of_atoms": 0.811, "formation_energy_eV_per_atom": -0.23}, {"formula": "C", "share_of_atoms": 0.162}, {"formula": "Cd", "share_of_atoms": 0.027}], "energy_above_that_mixture_meV_per_atom": 231}, "measured": ["Measured at 193 K: a = 6.424 Å, b = 7.627 Å, c = 9.814 Å, α = 104.42°, β = 96.63° and γ = 108.81° (Li et al., Acta Crystallographica C, 2006; COD 2014297). The relaxed volume is 6.3% smaller. In the measured cell, the relaxed fractional coordinates put every atom within 0.25 Å of its measured place.", "Measured: volume 11.64 Å³/atom (193 K, diffraction)."], "structure": {"cell": {"a": 6.346, "b": 7.591, "c": 9.673, "alpha": 104.85, "beta": 96.82, "gamma": 112.52}, "sites": [["Cd", "1a", 0, 0, 0], ["C", "2i", 0.0894, 0.9549, 0.6599], ["C", "2i", 0.2603, 0.7325, 0.141], ["C", "2i", 0.2631, 0.8249, 0.7725], ["C", "2i", 0.3451, 0.4634, 0.1319], ["C", "2i", 0.4006, 0.5253, 0.5219], ["C", "2i", 0.4911, 0.7524, 0.5893], ["N", "2i", 0.1165, 0.9112, 0.7866], ["N", "2i", 0.1872, 0.836, 0.1018], ["N", "2i", 0.2082, 0.8986, 0.5689], ["N", "2i", 0.3521, 0.3076, 0.0841], ["N", "2i", 0.3186, 0.8164, 0.643], ["N", "2i", 0.3483, 0.6341, 0.2], ["H", "2i", 0.0172, 0.9699, 0.3645], ["H", "2i", 0.2549, 0.4684, 0.4252], ["H", "2i", 0.3357, 0.7742, 0.8527], ["H", "2i", 0.3327, 0.4517, 0.6012], ["H", "2i", 0.3612, 0.1899, 0.3159], ["H", "2i", 0.4522, 0.172, 0.4903]], "relaxed_in": "r²SCAN+rVV10", "before_relaxation": {"source": "a measured one from the Crystallography Open Database", "space_group": "P-1", "cell": {"a": 6.424, "b": 7.627, "c": 9.814, "alpha": 104.42, "beta": 96.63, "gamma": 108.81}, "sites": [["Cd", "1a", 0, 0, 0], ["C", "2i", 0.092, 0.9622, 0.6671], ["C", "2i", 0.2675, 0.7397, 0.1428], ["C", "2i", 0.2764, 0.8358, 0.7747], ["C", "2i", 0.3248, 0.4589, 0.1337], ["C", "2i", 0.4063, 0.5319, 0.5261], ["C", "2i", 0.4903, 0.7512, 0.5856], ["N", "2i", 0.128, 0.9212, 0.7924], ["N", "2i", 0.2028, 0.8456, 0.1031], ["N", "2i", 0.2062, 0.9048, 0.574], ["N", "2i", 0.3133, 0.3011, 0.0858], ["N", "2i", 0.3242, 0.824, 0.6456], ["N", "2i", 0.3536, 0.6367, 0.2021], ["H", "2i", 0.0071, 0.9733, 0.3518], ["H", "2i", 0.2753, 0.4857, 0.445], ["H", "2i", 0.3396, 0.7896, 0.8443], ["H", "2i", 0.3572, 0.4735, 0.6019], ["H", "2i", 0.3724, 0.2037, 0.3381], ["H", "2i", 0.4675, 0.1923, 0.4923]]}}, "notes_on_the_results": {"notes": ["DFT reaches this structure both by itself and after a learned potential has taken the relaxation's first steps. No distortion of lower symmetry was looked for, except any that an order of spins or orbitals brings, so the crystal may be unstable against one.", "Its volume ends 6% smaller than in the measured structure from which it began. The calculation leaves out thermal and zero-point expansion.", "The strongest bonds, judged by their lengths, form layers, and the shortest contact between those is N–H at 2.35 Å. Between atoms other than H it is C–N at 3.27 Å.", "No moments survive from a start with parallel spins.", "The band gap is indirect, from the zone-boundary point k = (0, 0.5, −0.5) to Γ. The least direct gap lies at Γ. Here k is in the reciprocal axes of the conventional cell."]}, "run_times": {"relaxation_and_ground_state": ["The learned potential PET-MAD, first guess at the structure, which DFT may not use (37 atoms): 17 s on 4 vCPUs (Intel Xeon).", "r²SCAN+rVV10 single point, 2 runs (37 atoms, 24 k-points, spin-polarised): 12 to 14 s each on 16 vCPUs (AMD EPYC).", "r²SCAN+rVV10 relaxation, 5 runs (37 atoms): from 17 s (18 k-points, 8 steps) to 34 s (24 k-points, 18 steps) on 16 vCPUs (AMD EPYC), summing to 1.8 min.", "r²SCAN+rVV10 single point with band energies, 2 runs (37 atoms, 36 k-points): 13 s (bands at 37 k-points) and 18 s (bands at 103 k-points) on 16 vCPUs (AMD EPYC).", "Together these used 45 vCPU-minutes."]}}